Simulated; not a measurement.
{"formula": "Na2SrGeS4", "space_group": "R3c", "property": "an insulator's quasiparticle gap, as photoemission measures it", "method": {"name": "G₀W₀, starting from the crystal as relaxed in r²SCAN", "program": "dft", "settings": {"start": "r²SCAN"}, "as_run": ["G₀W₀ from r²SCAN, by the DFT code, on the structure that r²SCAN relaxed in the DFT code, with the screening's full dependence on frequency and without spin–orbit coupling or phonons."], "by_quantity": ["band gap, least direct gap: G₀W₀ from r²SCAN"], "in_general": "One step of many-body perturbation theory corrects a starting functional's band edges for screened exchange and correlation. Excitons, phonons and spin–orbit coupling, which usually lower absorption edges, are left out. Started from r²SCAN it averaged 0.1 eV above 24 simple solids' measured gaps, and started from HSE06 0.3, scattering by 0.2. From r²SCAN, shallow filled d levels left gaps too narrow, by 1.4 eV in CuCl and 0.5 in ZnO, probably partly because our basis is incomplete. The DFT code calculates the quasiparticle levels. Our own scripts extrapolate them in plane waves and k-points, interpolate the corrections onto the crystal's denser bands, and for heavy atoms may estimate spin–orbit coupling from its effect in r²SCAN."}, "notes": ["G₀W₀ from r²SCAN, by the DFT code, on the structure that r²SCAN relaxed in the DFT code, with the screening's full dependence on frequency and without spin–orbit coupling or phonons."], "caution": "Some of these results are doubtful; see the notes after them.", "values": {"band_gap_by_G₀W₀_from_r²SCAN_in_eV": 4.68, "least_direct_gap_by_G₀W₀_from_r²SCAN_in_eV": 4.68, "excess_of_the_least_direct_gap_over_the_band_gap_by_G₀W₀_from_r²SCAN_in_eV": 0}, "structure": {"cell": {"a": 23.673, "c": 6.948}, "sites": [["Na", "18b", 0.0064, 0.4648, 0], ["Na", "18b", 0.0673, 0.358, 0.8134], ["Sr", "18b", 0.145, 0.0103, 0.2739], ["Ge", "18b", -0.0003, 0.191, 0.7778], ["S", "18b", 0.002, 0.2532, 0.5322], ["S", "18b", 0.0082, 0.1064, 0.6821], ["S", "18b", 0.0741, 0.2534, 0.9915], ["S", "18b", 0.1852, 0.4258, 0.6112]], "relaxed_in": "r²SCAN", "starting_structure": "a measured one from the Crystallography Open Database"}, "notes_on_the_results": {"notes": ["Band gap by G₀W₀: 4.68 eV, direct, at Γ. Other k-points, in another valley or along a flat band, lie so near an edge in energy that whether the gap is direct is too close to tell. Taken at face value, the valence band is 0.04 eV lower at the zone-boundary point k = (0.5, 0.5, 0) than at Γ. Here k is in the reciprocal axes of the conventional cell.", "In r²SCAN, G₀W₀'s two edge states lie 3.18 eV apart. With bare exact exchange in place of r²SCAN's exchange and correlation they would lie 10.2 eV apart, so screening takes back 5.5 eV. The quasiparticles' weights Z are 0.78 at the top and 0.81 at the bottom.", "Convergence: 5 k-points, with the screening and the empty bands cut off at 100 eV, give an unconverged 4.64 eV. Extrapolating the mesh, from 2 and 5 points, changes that by 0.00 eV. Extrapolating the basis, by runs with harder PAW files and cutoffs of up to 260 eV on a coarser mesh, and by a remainder that is fitted to higher cutoffs in small cells, changes it by +0.04 eV. The numerical error is about ±0.05 eV, mostly from the basis.", "Spin–orbit coupling changes r²SCAN's gap by under 0.02 eV."], "on_the_method": {"caveats": ["The numerical error is about ±0.05 eV, mostly from the basis."], "uncertainty_of_the_calculation": {"band gap": "0.05 eV"}}}, "run_times": {"this_calculation": ["G₀W₀@r²SCAN quasiparticle energies with their ground state, 2 runs (48 atoms, 2 k-points): 1.9 min (2,750 bands, 100 eV screening cutoff) and 4.7 min (2,944 bands, 105 eV screening cutoff) on 16 vCPUs (Intel Xeon).", "G₀W₀@r²SCAN quasiparticle energies with their ground state, 3 runs (48 atoms): from 4.1 min (5 k-points, 2,750 bands, 100 eV screening cutoff) to 23 min (2 k-points, 10,899 bands, 260 eV screening cutoff) on 60 vCPUs, summing to 32 min.", "r²SCAN single point with band energies (48 atoms, 8 k-points, bands at 2 k-points): 36 s on 4 vCPUs (AMD EPYC).", "r²SCAN+SOC single point with band energies (48 atoms, 8 k-points, with a search for the band edges over many further k-points): 2.2 min on 16 vCPUs (AMD EPYC).", "Together these used 35 vCPU-hours."]}}